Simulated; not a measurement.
{"formula": "LaYMgZn", "space_group": "P4mm", "property": "magnetic ground state among collinear orders", "method": {"name": "r²SCAN", "program": "dft", "known_error": "On metals with no moment on V to Ni or in an f shell in our tests, it told rightly whether a magnet has a net moment or is an antiferromagnet in 4 of 7, gave moments to 7 of 18 that have no magnetic order, and made weak magnets' moments several times too large. Its competing phases and elements may have used any of our builds. Put on one zero, their energies agreed within 0.13 meV per atom in nine of ten, but about one magnetic run in fifty ended in another state."}, "notes": ["The moments are spins alone, and a site's is that within a sphere whose radius is about 0.4 of its atom's shortest bond."], "caution": "Some of these results are doubtful; see the notes after them.", "structure": {"cell": {"a": 3.683, "c": 7.965}, "sites": [["La", "1a", 0, 0, 0], ["Y", "1a", 0, 0, 0.4452], ["Mg", "1b", 0.5, 0.5, 0.7045], ["Zn", "1b", 0.5, 0.5, 0.2497]], "relaxed_in": "r²SCAN", "starting_structure": "a calculated one from the Alexandria database"}, "values": {"magnetic_order": "ferromagnetic", "kind_of_order_is_decided_in_this_method": true, "net_moment_μB_per_formula_unit": 0.27, "magnetisation_T": 0.029, "site_moments_μB": {"La": 0.1}, "spin_polarisation_at_fermi_level_percent": -34, "list_of_orders": [{"order": "parallel spins", "energy_meV_per_magnetic_atom": 0}, {"order": "no moments", "energy_meV_per_magnetic_atom": 3.4}]}, "ground_state": {"method": "r²SCAN", "program": "dft", "energy_above_hull_meV_per_atom": 24}, "notes_on_the_results": {"notes": ["By their coarse meshes of k-points, the list's energies can be several meV off.", "The polarisation is averaged over about 0.1 eV, and is negative since it favours the minority spin.", "DFT often gives a metal weak moments that the real one lacks, so this one's may not be real.", "This is the lowest state found from seven collinear starts. The list's distances and energies, per La, are from rougher runs with fewer k-points, on the structure relaxed from parallel spins. With the two compared states relaxed and with the full k-points, the best other state lies 4.1 meV per La higher."]}}